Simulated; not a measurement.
{"formula": "BaZn2(PO4)2", "space_group": "P2_1/c", "property": "point defect", "of": {"defect": "Ba on Zn's site", "site": ["Zn", "4e", 0.4271, 0.0745, 0.7102]}, "method": {"name": "DD-RSH-CAM supercell at one k-point, with the atoms held where r²SCAN left them after a search in PBEsol, and corrected for its size", "program": "VASP 6.6.1, with our DFT code for the band gap and the permittivities, and pydefect 0.10.1 for the correction"}, "notes": ["An electron that might trap itself beside it wasn't sought. Only the nearest neighbours are listed, so longer bonds may be left out.", "In our tests on nine oxides of Zn, Cd or main-group metals, DD-RSH-CAM's gap was always wider than the measured one, by 0.7 eV on average. So this gap may be too wide, and levels may lie nearer one edge or both than is given.", "The remaining notes are on the crystal's structure and ground state.", "The gap in r²SCAN is typically 20 to 30% too narrow, by our tests."], "caution": "Some of these results are doubtful; see the notes after them.", "structure": {"cell": {"a": 8.594, "b": 9.773, "c": 9.141, "beta": 91.41}, "sites": [["Ba", "4e", 0.2466, 0.0843, 0.1041], ["Zn", "4e", 0.085, 0.6814, 0.0586], ["Zn", "4e", 0.4271, 0.0745, 0.7102], ["P", "4e", 0.0578, 0.0888, 0.742], ["P", "4e", 0.4528, 0.7029, 0.0734], ["O", "4e", 0.0058, 0.0513, 0.3076], ["O", "4e", 0.045, 0.6328, 0.6294], ["O", "4e", 0.0521, 0.1921, 0.6159], ["O", "4e", 0.226, 0.0799, 0.8042], ["O", "4e", 0.297, 0.6528, 0.0096], ["O", "4e", 0.4216, 0.1933, 0.5443], ["O", "4e", 0.4446, 0.6462, 0.6237], ["O", "4e", 0.4947, 0.1111, 0.2962]], "relaxed_in": "r²SCAN", "starting_structure": "a measured one from the Crystallography Open Database"}, "values": {"host_band_gap_eV": 8.9, "stable_charges": [1, 0], "transition_levels": [{"charges": "+1/0", "above_valence_band_eV": 2.27, "below_conduction_band_eV": 6.63}]}, "ground_state": {"method": "r²SCAN", "program": "our DFT code", "energy_above_hull_meV_per_atom": 0, "magnetic_order": "none"}, "notes_on_the_results": {"notes": ["Charges from +2 to −2 were calculated, in a supercell of 104 atoms whose images lie 12.4 Å apart. There, at one mean-value k-point, away from Γ, VASP relaxed 16 defect structures with PBEsol, and then, with r²SCAN, the best at each charge that the defect held. A relaxation stops, often at its first step in the second functional, once it is predicted to gain under 4 meV more in the first or 8 meV in the second, and that gain is counted. One that runs out of steps may have up to 50 meV left. The size correction (after Kumagai and Oba) uses a static permittivity of 6.7 to 7.2 by axis. Of two sites it is on the one that is lowest at a charge of 0, by 0.03 eV in PBEsol. Its other charges were started only there, and on another site its levels may differ.", "VASP then ran DD-RSH-CAM on two of the defect's structures and on the perfect cell, with the atoms held. Those are the states that were stable in r²SCAN or might become so, and the hybrid hasn't tested any other charge. The valence-band top is the perfect cell's highest level, moved by r²SCAN's step from its k-point to the true top, and the gap of 8.9 eV is DD-RSH-CAM's by our DFT code. DD-RSH-CAM's share of exact exchange falls from 100% at short range to 38% at long range, which is the inverse of the crystal's electronic permittivity, and is half way between at 0.4 Å.", "As the Fermi level rises through the gap, the defect's charge goes from +1 to 0. (+1/0) lies 2.27 eV above the valence-band top and 6.63 eV below the conduction-band bottom. No negative state was found to be stable in the gap.", "Counting from the valence-band top, the study from r²SCAN's energies, in HSE06's gap of 6.1 eV, has (+1/0) at 1.26 eV. That puts (+1/0) 4.86 eV below HSE06's conduction-band bottom. That study's energy at a charge of +1 isn't plain r²SCAN's, whose self-interaction tends to spread a carrier. The trapped hole's energy is taken from its orbital, as calculated in the same structure without that carrier.", "At a charge of 0, it has 8 O at 2.55 to 3.10 Å, where Zn had 4 O at 1.91 to 1.98 Å, and lies 0.4 Å off the site, and one O atom has moved 1.0 Å away from the defect's site. At a charge of +1, with one unpaired electron and 69% of the atoms' spin on one O, it has 8 O at 2.52 to 3.07 Å, where Zn had 4 O at 1.91 to 1.98 Å, and lies 0.3 Å off the site, and 2 O atoms have moved 0.8 to 1.0 Å away from the defect's site.", "At a charge of +1, DD-RSH-CAM leaves a force of 2.4 eV/Å, net of any in the perfect cell, on an atom, so that state might gain up to some tenths of an eV by relaxing. With self-interaction taken out, the study in r²SCAN traps a hole 1.26 eV from the valence-band top, at a charge of +1. Methods can differ by half an eV or more on such a carrier, even on one structure."], "on_the_method": {"known_error": "This sort of defect wasn't checked systematically, but donors' levels deeper than 0.1 eV were 0.4 eV from measured ones on average, and anion vacancies' 0.2 eV."}}, "run_times": {"this_property": ["Our DFT code, r²SCAN DFPT permittivity and Born charges with their ground state (52 atoms, 16 k-points, further k-points of its own for the field's response): 53 s on 16 vCPUs (AMD EPYC).", "Our DFT code, RPA@r²SCAN dielectric matrix at one q-point with its ground state (52 atoms, 1 k-point, 3,202 empty bands, 100 eV screening cutoff): 2.9 min on 16 vCPUs (AMD EPYC).", "Our DFT code, DD-RSH-CAM single point (52 atoms, 8 k-points): 3.4 min on 32 vCPUs (AMD EPYC).", "Our DFT code, r²SCAN single point (52 atoms, 16 k-points): 14 s on 16 vCPUs (AMD EPYC).", "Our DFT code, HSE06 single point (52 atoms, 8 k-points): 2.9 min on 32 vCPUs (AMD EPYC).", "Our DFT code, r²SCAN single point with band energies (52 atoms, 36 k-points, bands at 4 k-points): 22 s on 16 vCPUs (AMD EPYC).", "Our DFT code, r²SCAN DFPT Γ-point phonons, permittivity and Born charges with their ground state (52 atoms, 16 k-points, further k-points of its own for the field's response): 4.6 min on 16 vCPUs (AMD EPYC).", "pydefect, finite-size charge corrections, 22 runs: 2 to 4 s each on 4 vCPUs (AMD EPYC), summing to 53 s.", "Its runs, timed or not, include those on the perfect crystal, and the semilocal search for the defect's structures."]}}